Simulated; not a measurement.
{"material": "amorphous As₃₀Sb₂₄Te₂₆Se₂₀", "nominal_atomic_percent": {"As": 30.0, "Sb": 24.0, "Se": 20.0, "Te": 26.0}, "how_its_cells_were_made": "A learned potential (a NEP) cooled 6 melts of about 100 atoms (starting temperature 1200 K) at 0.7 K/ps, under 0.3 GPa, and another, PET-MAD, annealed them. VASP, in r²SCAN+rVV10 without spin, then relaxed each glass's atoms and volume at 0 K. The melts were cooled under a load, which was chosen to bring six trial glasses near their measured densities. So fast a quench leaves more disorder than a real glass has, and the composition may really crystallise or unmix.", "cell": "Number 6 of 6. One cell's values scatter about the glass's.", "atoms_in_the_cell": {"As": 30, "Sb": 24, "Se": 20, "Te": 26}, "structure": {"method": "A learned potential's quench, last relaxed in r²SCAN+rVV10 by our DFT code.", "cubic_cell_side_angstrom": 14.54, "positions_angstrom": {"As": [[7.18, 5.0, 4.17], [9.02, 1.4, 7.38], [1.64, 13.13, 8.29], [10.9, 1.12, 12.82], [11.1, 11.25, 12.63], [9.38, 14.11, 14.16], [6.92, 4.11, 13.09], [3.57, 4.51, 4.69], [6.5, 3.32, 5.81], [12.92, 14.26, 13.15], [10.53, 14.27, 10.71], [12.49, 12.79, 11.14], [6.07, 9.66, 12.69], [5.42, 2.85, 10.02], [9.98, 7.47, 4.25], [6.29, 3.66, 2.28], [0.81, 0.86, 7.63], [8.03, 3.7, 7.72], [8.6, 7.54, 12.71], [9.71, 2.08, 3.84], [4.63, 3.69, 12.2], [7.81, 1.26, 5.21], [7.57, 5.76, 11.33], [2.29, 6.28, 8.57], [9.62, 4.5, 4.21], [11.48, 12.81, 14.52], [9.1, 12.68, 12.09], [10.92, 6.58, 12.39], [12.48, 11.57, 2.0], [1.33, 4.07, 9.45]], "Sb": [[1.08, 9.06, 1.63], [11.91, 7.1, 2.29], [8.2, 12.75, 2.99], [8.43, 2.17, 1.48], [9.83, 7.94, 8.21], [4.87, 10.69, 2.14], [0.42, 1.25, 0.15], [3.46, 2.15, 3.29], [7.05, 9.75, 5.48], [1.09, 13.88, 2.4], [0.16, 6.16, 5.11], [12.68, 4.1, 0.61], [3.45, 8.42, 5.29], [7.59, 1.45, 10.83], [12.18, 2.41, 8.68], [0.12, 7.92, 11.59], [2.93, 11.89, 13.49], [4.89, 0.61, 7.31], [5.81, 7.7, 8.81], [2.48, 10.22, 9.59], [8.56, 8.62, 1.08], [0.18, 11.72, 6.51], [4.51, 1.56, 13.9], [11.12, 10.95, 5.97]], "Se": [[1.75, 4.16, 6.18], [5.0, 9.82, 7.41], [11.5, 7.82, 6.09], [9.29, 9.78, 3.51], [5.66, 8.26, 3.76], [10.12, 4.27, 6.62], [11.0, 8.91, 0.39], [9.8, 4.92, 10.9], [4.48, 5.71, 7.76], [6.57, 0.13, 12.73], [12.58, 11.77, 7.96], [6.14, 12.15, 4.46], [3.83, 1.07, 9.64], [1.16, 1.28, 4.17], [9.32, 10.48, 7.82], [0.57, 10.55, 11.32], [3.56, 13.01, 6.8], [6.75, 0.29, 2.39], [13.25, 13.37, 3.4], [4.11, 13.03, 0.93]], "Te": [[13.02, 4.44, 3.79], [2.4, 0.23, 12.56], [7.65, 6.94, 6.7], [3.25, 7.67, 10.73], [7.35, 14.17, 8.58], [7.49, 11.07, 0.02], [2.34, 6.42, 3.17], [8.23, 9.43, 10.95], [4.96, 11.63, 11.39], [11.96, 8.42, 10.78], [2.42, 3.31, 0.93], [9.92, 13.45, 5.21], [14.31, 1.16, 10.04], [9.98, 5.0, 0.79], [14.47, 11.36, 0.3], [13.02, 0.99, 6.39], [12.8, 3.75, 12.14], [6.12, 5.63, 0.53], [3.69, 9.06, 14.5], [0.91, 9.1, 7.37], [13.64, 8.95, 3.81], [14.32, 7.19, 14.34], [12.2, 1.47, 1.45], [13.6, 4.92, 8.42], [2.58, 10.77, 3.91], [0.91, 4.66, 12.01]]}}, "density": {"method": "The volume that VASP's r²SCAN+rVV10 gave after the learned potential's quench.", "known_error": "It was about 4% under the measured density in 32 chalcogenide glasses and films.", "g_per_cm3": 5.44}, "thermal_conductivity": {"method": "Calculated by the harmonic theory of Allen and Feldman, in r²SCAN+rVV10 without spin, by our plane-wave PAW DFT code. That relaxed the cell's atoms again at its volume, to 0.003 eV/Å, and found its force constants by perturbation theory, at 300 eV and Γ. They were interpolated to 4×4×4 wavevectors, with the long-ranged forces of the Born charges. A mode's diffusivity sums its couplings to the others by the heat flux, and we gave that sum's delta function a Gaussian's standard deviation of 0.33 meV, which is four spacings of the lower half of the modes. The modes have Bose–Einstein statistics, and the structure is frozen at every temperature. Anharmonicity, the long free paths of sound waves, any electrons' heat and a film's interfaces are left out.", "known_error": "It usually reads low, and it failed its check on changes. For about 35 chalcogenide glasses and films at room temperature, it gave a median of about 0.75 of the measured value, and 0.6 to 1.15 for eight in ten. Most bulk selenides read about 0.7, as did Ge₂Sb₂Te₅, the best-measured film, while one laboratory's films and two Te-rich glasses mostly read high. It followed the changes among bulk Ge–Ga–Se glasses, but among like tellurides it did worse than assuming none. Other temperatures are unchecked, and many such glasses soften or crystallise below 600 K.", "at_300_k_w_per_m_k": 0.165, "along_x_y_and_z_at_300_k_w_per_m_k": [0.18, 0.159, 0.156], "by_temperature_w_per_m_k": {"100 K": 0.153, "150 K": 0.16, "200 K": 0.163, "250 K": 0.164, "300 K": 0.165, "400 K": 0.166, "500 K": 0.166, "600 K": 0.166}}, "dielectric_response": {"method": "Perturbation theory in r²SCAN+rVV10 by our DFT code, on one shifted k-point, with the ions' part from the harmonic modes at Γ. One soft mode can dominate that part in a cell.", "known_error": "These weren't checked against measurements, and defect levels in a quenched cell's gap can inflate them. In 99 chalcogenide cells the electronic constant was a median 6% above that of a method in VASP, and the static one 9%. In this cell, the program warned that the k-points may be too few for this response.", "electronic_dielectric_constant": 16.0, "static_dielectric_constant": 33.3, "mean_born_charges_e": {"As": 0.6, "Sb": 3.29, "Se": -2.16, "Te": -2.07}}, "run_times": ["r²SCAN+rVV10 relaxation, perturbation theory with a field and Allen–Feldman sums in our DFT code (100 atoms): 1,136 s on 16 vCPUs (AMD EPYC)."]}